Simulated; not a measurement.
{"formula": "Li2TiF6", "space_group": "P4_2/mnm", "property": "electronic permittivity and Born charges", "method": {"name": "HSE06 perturbation theory, with the ions held, on the structure from r²SCAN", "program": "dft", "known_error": "In our tests of HSE06 on 19 crystals without moments, the electronic permittivity was typically 2% from the measured one, and at worst 35% too low."}, "notes": ["The indices and the reflectance, at normal incidence, hold well below the gap and above the vibrations, and the polarisability is by Clausius and Mossotti's relation. A single permittivity is a mean over directions, and the single index and the reflectance follow from the mean electronic permittivity. The principal indices are listed lowest first, and the birefringence is their spread.", "Tensors have x along a and y in the plane of a and b, and a Born tensor is that of the atom at its site's listed position, with a row for each direction of the field. An element's sites are numbered in the structure's order.", "The structure's stability wasn't tested in HSE06.", "The remaining notes are on the crystal's structure and ground state.", "The gap of a halide in r²SCAN is typically 25 to 35% too narrow, by our tests."], "structure": {"cell": {"a": 4.623, "c": 8.876}, "sites": [["Li", "4e", 0, 0, 0.3384], ["Ti", "2a", 0, 0, 0], ["F", "4f", 0.2874, 0.2874, 0], ["F", "8j", 0.3056, 0.3056, 0.3452]], "relaxed_in": "r²SCAN", "starting_structure": "a measured one from the Crystallography Open Database"}, "values": {"electronic_permittivity": 2.28, "refractive_index": 1.51, "principal_refractive_indices": [1.503, 1.503, 1.524], "birefringence": 0.021, "reflectance_below_the_gap": 0.041, "electronic_polarisability_Å3_per_formula_unit": 6.77, "electronic_permittivity_tensor": [[2.26, 0, 0], [0, 2.26, 0], [0, 0, 2.32]], "born_charges_e": [{"site": "Li", "mean": 1.19, "tensor": [[1.17, 0.07, 0], [0.07, 1.17, 0], [0, 0, 1.22]]}, {"site": "Ti", "mean": 4.46, "tensor": [[4.39, 0.15, 0], [0.15, 4.39, 0], [0, 0, 4.61]]}, {"site": "F1", "mean": -1.15, "tensor": [[-1.38, -0.69, 0], [-0.69, -1.38, 0], [0, 0, -0.71]]}, {"site": "F2", "mean": -1.13, "tensor": [[-0.99, -0.35, -0.42], [-0.35, -0.99, -0.42], [-0.4, -0.4, -1.41]]}]}, "ground_state": {"method": "r²SCAN", "program": "dft", "energy_above_hull_meV_per_atom": 0, "magnetic_order": "none"}, "run_times": {"this_property": ["HSE06 single point (18 atoms, 16 k-points): 8 s on 16 vCPUs (AMD EPYC).", "HSE06 DFPT permittivity and Born charges with their ground state (18 atoms, 16 k-points, further k-points of its own for the field's response): 27 s on 16 vCPUs (AMD EPYC).", "Together these used 9.3 vCPU-minutes."]}}